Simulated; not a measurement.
{"formula": "Ti4N3", "space_group": "Cmmm", "property": "Raman spectrum", "method": {"name": "harmonic modes at Γ, from force constants by perturbation theory in r²SCAN", "program": "The DFT code, with our own scripts for the modes and their symmetries", "known_error": "In our tests on 8 metals, half of 23 measured Raman lines were met within 2.1%, but three were 13 to 15% off."}, "notes": ["The lines' areas aren't calculated.", "The k-points can move a metal's low modes far: in our tests a denser mesh raised one by half in one metal, and made a large imaginary one real in another."], "caution": "Some of these results are doubtful; see the notes after them.", "structure": {"cell": {"a": 5.959, "b": 8.399, "c": 2.999}, "sites": [["Ti", "4g", 0.2607, 0, 0], ["Ti", "4j", 0, 0.2551, 0.5], ["N", "2c", 0.5, 0, 0.5], ["N", "4e", 0.25, 0.25, 0]], "relaxed_in": "r²SCAN", "starting_structure": "a calculated one from the Alexandria database"}, "values": {"lines_allowed_by_symmetry": 6, "strongest_line_cm-1": null, "strongest_line_percent_of_area": null, "strongest_line_efficiency_1e-9_per_cm_per_sr": null, "total_efficiency_1e-9_per_cm_per_sr": null, "lines": [{"frequency_cm-1": 221, "symmetry": "B3g", "kinetic_energy_and_motion": "Ti 100%"}, {"frequency_cm-1": 221, "symmetry": "B1g", "kinetic_energy_and_motion": "Ti 100%"}, {"frequency_cm-1": 247, "symmetry": "Ag", "kinetic_energy_and_motion": "Ti 100%"}, {"frequency_cm-1": 254, "symmetry": "B2g", "kinetic_energy_and_motion": "Ti 100%"}, {"frequency_cm-1": 356, "symmetry": "Ag", "kinetic_energy_and_motion": "Ti 100%"}, {"frequency_cm-1": 391, "symmetry": "B1g", "kinetic_energy_and_motion": "Ti 100%"}], "optical_modes_by_where_symmetry_allows_them": {"Raman": "2Ag + 2B1g + B2g + B3g", "infrared": "3B1u + 4B2u + 4B3u", "neither Raman nor infrared": "Au"}}, "ground_state": {"method": "r²SCAN", "program": "dft", "energy_above_hull_meV_per_atom": 14, "magnetic_order": "none"}, "notes_on_the_results": {"notes": ["In r²SCAN the crystal has no gap, so any laser would be in resonance.", "A separate calculation of its harmonic spectrum, by frozen waves, found no imaginary mode at its own wavevectors."]}, "run_times": {"this_property": ["r²SCAN DFPT Γ-point phonons with their ground state (7 atoms, 1,152 k-points): 4.0 min on 16 vCPUs (AMD EPYC)."]}}